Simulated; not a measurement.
{"formula": "Zn2GaAl4", "space_group": "R-3m", "property": "electric field gradients and quadrupole couplings", "method": {"name": "r²SCAN", "program": "dft", "known_error": "In our tests on 74 crystals, 83 quadrupole couplings of various elements lay typically 10% from the measured ones, and within 25% four times in five, though small ones can be far off."}, "notes": ["The gradients are for atoms at rest. Vzz is the tensor's principal value of largest size. A coupling is the size of eQVzz/h, for the isotope's tabulated quadrupole moment Q (Stone, IAEA, INDC(NDS)-0833, 2021). A site's number counts its element's sites in the structure's order."], "caution": "Some of these results are doubtful; see the notes after them.", "values": {"sites": {"Zn": {"Vzz_1e21_V_per_m2": -1.64, "asymmetry": 0.0, "isotope": "67Zn", "quadrupole_coupling_size_MHz": 4.84, "highest_NQR_line_MHz": 1.45}, "Ga": {"Vzz_1e21_V_per_m2": -2.09, "asymmetry": 0.0, "isotope": "69Ga", "quadrupole_coupling_size_MHz": 8.66, "highest_NQR_line_MHz": 4.33}, "Al1": {"Vzz_1e21_V_per_m2": 0.31, "asymmetry": 0.0, "Vzz_axis": "along c", "isotope": "27Al", "quadrupole_coupling_size_MHz": 1.09, "highest_NQR_line_MHz": 0.326}, "Al2": {"Vzz_1e21_V_per_m2": 0.96, "asymmetry": 0.0, "Vzz_axis": "along c", "isotope": "27Al", "quadrupole_coupling_size_MHz": 3.4, "highest_NQR_line_MHz": 1.02}}}, "structure": {"cell": {"a": 2.814, "c": 48.07}, "sites": [["Zn", "6c", 0, 0, 0.4293], ["Ga", "3a", 0, 0, 0], ["Al", "6c", 0, 0, 0.1426], ["Al", "6c", 0, 0, 0.2841]], "relaxed_in": "r²SCAN", "starting_structure": "a calculated one from the Alexandria database"}, "ground_state": {"method": "r²SCAN", "program": "dft", "energy_above_hull_meV_per_atom": 50, "magnetic_order": "none"}, "notes_on_the_results": {"notes": ["By Löwdin's projections, Al1's p orbital along the axis of Vzz holds 0.89 electrons, and the two across it 0.74 each on average; Al2's p orbital along the axis of Vzz holds 0.84 electrons, and the two across it 0.72 each on average. These counts move charge from anions to cations, so they compare only between sites with like neighbours, and to about 0.03 electron. In our tests an imbalance of under 0.2 electron followed the gradient poorly.", "At Zn and Ga, a coarser mesh of k-points may change the gradient by up to a quarter, or by 0.04 × 10²¹ V/m² where it is small."]}, "run_times": {"this_property": ["r²SCAN single point with electric field gradients, 2 runs (7 atoms): 7 s (2,312 k-points) and 8 s (4,096 k-points) on 16 vCPUs (AMD EPYC).", "r²SCAN single point (7 atoms, 1,058 k-points): 17 s on 4 vCPUs (AMD EPYC).", "Together these used 5.1 vCPU-minutes."]}}